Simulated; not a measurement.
{"film": "organosilicate glass (SiCOH) with two methyl groups to three Si", "gas": "NO", "method": "Plane-wave PAW DFT in VASP 6.6.1, at Γ, in fixed periodic cells with one neutral molecule or atom of the gas. The learned potential PET-MAD-S 1.6, with D3, proposed the sites and paths, and chose the optimiser's steps. It knows no spin, so it was shown N₂ in place of NO. The search can therefore miss places where NO takes an electron from the film or reacts with it. Any structure here was then relaxed on r²SCAN+rVV10's own forces, with a cutoff of 400 eV and VASP's standard PAW datasets for most non-metals. Those settings also gave the vibrations, and leave multiple bonds such as N₂'s about 1% too long. Energies are single points at those structures, with more accurate datasets and a cutoff of 600 eV, in r²SCAN+rVV10, rev-vdW-DF2, PBE0-D3(BJ) and r²SCAN. The last lacks long-range dispersion, and any of them may prefer another site or path than the first's. NO is held in its doublet, and DFT tried it both ways round at each proposed place. Energies have no zero-point or thermal term, unless they say so.", "cells": "The film is modelled by 5 periodic cells, with no surface, which were chosen from 12 for a low energy and a wide gap. Each was built from chosen groups, with no dangling bond, by Wooten, Winer and Weaire's bond switching on our own rough springs, at a chosen 1.45 g/cm³, so its chemistry is assumed, and a deposited film has more defects. The learned potential PET-MAD-S 1.6 then relaxed each, with or without a brief anneal, and kept whichever of 50 or more local disturbances lowered it, and r²SCAN+rVV10 relaxed it to zero stress. This case tried 5 of them, with their atoms relaxed again in VASP.", "check_against_measurements": "This case has no verdict of its own. r²SCAN+rVV10's medians, with zero-point energy, were compared with measurements by marks that were set beforehand. For He, Ne, H₂, O₂, Ar and N₂ in plain, melt-quenched amorphous SiO₂ they're 0.07 eV from silica glass's heats of solution on average, and five bind too strongly. That passes the mark of 0.1 eV, but is 64% of their mean size, so it shows little more than that they're small. SiO₂ of ordinary density that was built by bond switching does the same.", "known_errors": "These are in r²SCAN+rVV10, with percentages of the values' mean size. A case's cells scatter by 0.12 eV (33%) on average, as a standard deviation, so a median of five is itself rough. In cells of 22 films, nearly all of light elements, eight k-points, relaxing at the final settings, or single points in a second code (our DFT code) each moved the value by at most 0.006 eV (under 2%) on average, as did eight copies of the cell with one molecule, in the learned potential. A harder search from another seed found a site more than 0.05 eV lower in 1 of 30 cells, by 0.38 eV (57% of that one).", "film_alone": {"atoms_in_a_cell": {"Si": 27, "C": 18, "O": 45, "H": 54}, "density_g_per_cm3": 1.61, "median_gap_at_Γ_eV": {"r²SCAN+rVV10": 6.12, "rev-vdW-DF2": 5.34, "PBE0-D3(BJ)": 7.88, "r²SCAN": 6.26}}, "definitions": "A cell's energy of solution is that of moving one molecule or atom from the vacuum to the lowest site found in that cell, and is negative where it binds. The gas has to stay whole, with no new covalent bond, though it may bind to a metal's ion, and H₂O, NH₃, HF and H₂ to any cation. The potential relaxed it from dozens of starts in each cell, and r²SCAN+rVV10 from the lowest few of those. A real film also has rare sites that cells so small lack, which could hold the first of a gas more tightly. The gas's vibrations are harmonic, with the film held. One whose force constant is negative or under 0.05 eV/Å² is listed as soft, and is raised to that wherever it's used. The film's strain energy is that of its atoms as they stand, with the gas taken away, minus the relaxed film's. Two of the film's atoms count as bonded up to 0.33 Å beyond their covalent radii's sum, but not a metal to a metal, Si or Ge, nor two cations that only share an edge. A bond is listed as broken or made only if their distance also changes by more than 0.5 Å.", "cells_with_a_value": 5, "doubts": ["Some of these results are doubtful; see the notes after them."], "free_gas_in_r²SCAN+rVV10": {"bonds_Å": [1.165], "wavenumbers_per_cm": [1990]}, "median_energy_of_solution_eV": {"r²SCAN+rVV10": -0.31, "rev-vdW-DF2": -0.26, "PBE0-D3(BJ)": -0.23, "r²SCAN": -0.09}, "methods_with_dispersion_agree": {"on_the_sign": true, "spread_eV": 0.08, "as_a_percent_of_r²SCAN+rVV10's": 26}, "r²SCAN+rVV10's_median_with_the_gas's_zero-point_energy_eV": -0.28, "by_cell": {"cell 1": {"energy_above_the_free_gas_eV": {"r²SCAN+rVV10": -0.26, "rev-vdW-DF2": -0.21, "PBE0-D3(BJ)": -0.18, "r²SCAN": -0.06}, "r²SCAN+rVV10": {"zero-point_energy_above_the_free_gas's_eV": 0.03, "gas's_wavenumbers_per_cm": [60, 70, 90, 110, 130, 1980], "gas's_bonds_Å": [1.166], "nearest_contacts_Å": "O···H 2.54, O···H 2.60, N···O 2.78, N···H 2.80, N···H 2.85, O···H 2.85", "gas's_Bader_charge": -0.03, "gas's_share_of_its_free_spin": 0.97, "from_its_centre_to_the_untouched_film's_nearest_atom_Å": 2.6, "film's_largest_move_Å": "H 0.42", "film's_strain_energy_eV": 0.02, "film's_bonds_changed": "none", "gas's_atoms_from_its_centre_Å": "N -0.07 0.13 0.60; O 0.06 -0.11 -0.53", "film's_atoms_within_4_Å_of_that_centre": "H -2.41 -0.89 -0.75; H 1.50 -2.02 -1.39; O 0.58 2.82 0.81; H -0.44 2.44 -1.70; H -2.10 2.07 -1.19; H 1.92 -2.12 1.40; H -2.27 -0.04 2.39; O 3.31 0.13 0.08; H 1.05 0.66 3.11; C -2.93 -1.66 -0.18; H -2.25 -2.52 -0.06; C -1.34 2.86 -1.23; O 2.39 0.84 -2.30; H -3.16 -1.25 0.80; H 0.45 -1.06 -3.35; Si -0.89 3.43 0.47; Si 3.26 -0.28 -1.49; C 2.55 -1.96 -1.66; O -1.90 2.87 1.61; Si 1.65 2.80 2.04; C 1.12 1.70 3.42"}}, "cell 2": {"energy_above_the_free_gas_eV": {"r²SCAN+rVV10": -0.34, "rev-vdW-DF2": -0.29, "PBE0-D3(BJ)": -0.26, "r²SCAN": -0.13}, "r²SCAN+rVV10": {"zero-point_energy_above_the_free_gas's_eV": 0.03, "gas's_wavenumbers_per_cm": [60, 70, 80, 100, 130, 1990], "gas's_bonds_Å": [1.164], "nearest_contacts_Å": "O···H 2.63, N···H 2.87, N···O 2.91, O···O 3.09, N···H 3.12, O···O 3.19", "gas's_Bader_charge": -0.02, "gas's_share_of_its_free_spin": 0.97, "from_its_centre_to_the_untouched_film's_nearest_atom_Å": 3.09, "film's_largest_move_Å": "H 0.17", "film's_strain_energy_eV": 0.0, "film's_bonds_changed": "none", "gas's_atoms_from_its_centre_Å": "N 0.11 -0.60 -0.10; O -0.10 0.53 0.09", "film's_atoms_within_4_Å_of_that_centre": "H 0.70 2.73 1.30; O 2.68 -1.43 1.01; O 1.42 1.14 -2.65; O -0.96 0.10 -3.10; O -0.28 -0.21 3.33; H -0.78 -2.65 -1.91; O -2.96 1.58 0.55; H -2.35 -2.07 -1.34; O 3.25 -0.14 -1.22; Si 0.01 1.35 -3.39; H 1.37 -1.99 -2.81; O -1.52 1.98 2.75; C -1.81 -2.44 -2.22; O 0.92 -2.44 2.75; Si 2.02 -2.78 1.62; Si 2.66 0.08 -2.72; O 1.32 -3.62 0.42; O -0.66 2.72 -2.83; H 3.01 0.67 2.54"}}, "cell 3": {"energy_above_the_free_gas_eV": {"r²SCAN+rVV10": -0.31, "rev-vdW-DF2": -0.26, "PBE0-D3(BJ)": -0.23, "r²SCAN": -0.09}, "r²SCAN+rVV10": {"zero-point_energy_above_the_free_gas's_eV": 0.03, "gas's_wavenumbers_per_cm": [70, 70, 80, 110, 130, 1980], "gas's_bonds_Å": [1.166], "nearest_contacts_Å": "O···H 2.61, O···H 2.70, N···O 2.92, O···H 2.93, O···H 2.94, O···O 3.11", "gas's_Bader_charge": -0.02, "gas's_share_of_its_free_spin": 0.99, "from_its_centre_to_the_untouched_film's_nearest_atom_Å": 2.71, "film's_largest_move_Å": "H 0.59", "film's_strain_energy_eV": 0.01, "film's_bonds_changed": "none", "gas's_atoms_from_its_centre_Å": "N 0.38 0.45 0.21; O -0.33 -0.39 -0.18", "film's_atoms_within_4_Å_of_that_centre": "H -2.64 0.76 -0.59; H -0.01 -1.53 2.50; H 0.13 -1.71 -2.50; H -1.63 -0.85 2.41; O -0.84 1.26 -2.77; O 3.01 -0.77 0.56; O 1.72 -2.71 -0.77; C -1.06 -1.72 2.74; O -1.35 3.01 0.93; H -1.38 -2.59 2.16; C -3.27 1.65 -0.60; Si 3.12 -1.96 -0.55; O 1.15 3.12 1.79; C -0.07 -1.39 -3.53; Si -1.34 -0.06 -3.59; O 2.75 1.23 -2.44; O 2.27 3.11 -0.60; Si -2.29 3.19 -0.38; O 3.32 1.72 1.39"}}, "cell 4": {"energy_above_the_free_gas_eV": {"r²SCAN+rVV10": -0.28, "rev-vdW-DF2": -0.21, "PBE0-D3(BJ)": -0.2, "r²SCAN": -0.06}, "r²SCAN+rVV10": {"zero-point_energy_above_the_free_gas's_eV": 0.03, "gas's_wavenumbers_per_cm": [60, 70, 90, 120, 160, 1970], "gas's_bonds_Å": [1.167], "nearest_contacts_Å": "N···O 2.68, N···O 2.78, O···H 2.85, O···H 2.99, N···H 3.00, O···O 3.03", "gas's_Bader_charge": -0.03, "gas's_share_of_its_free_spin": 0.97, "from_its_centre_to_the_untouched_film's_nearest_atom_Å": 2.52, "film's_largest_move_Å": "H 2.33", "film's_strain_energy_eV": 0.05, "film's_bonds_changed": "none", "gas's_atoms_from_its_centre_Å": "N -0.17 -0.12 0.59; O 0.15 0.11 -0.51", "film's_atoms_within_4_Å_of_that_centre": "H 2.59 -1.03 0.43; O 1.78 1.67 1.44; O -1.16 -2.61 0.45; H -2.85 0.05 -0.75; O -1.42 2.85 0.16; O -1.40 -2.04 -2.11; H -2.30 1.11 -2.05; H 2.71 -0.09 -2.05; C -3.05 0.99 -1.26; O -0.13 -0.19 -3.52; Si 3.27 1.26 0.89; C 3.49 -0.55 0.83; O 0.46 3.21 -1.66; Si -1.94 -2.97 -0.93; O 1.39 -3.41 0.53; Si -0.06 -3.53 1.24; Si -2.96 2.40 -0.08; Si -0.26 3.84 -0.37; Si 1.30 3.09 2.06; O 3.43 1.88 -0.61"}}, "cell 5": {"energy_above_the_free_gas_eV": {"r²SCAN+rVV10": -0.33, "rev-vdW-DF2": -0.3, "PBE0-D3(BJ)": -0.26, "r²SCAN": -0.12}, "r²SCAN+rVV10": {"zero-point_energy_above_the_free_gas's_eV": 0.02, "gas's_wavenumbers_per_cm": [50, 70, 80, 90, 100, 1990], "gas's_bonds_Å": [1.164], "nearest_contacts_Å": "N···H 2.65, N···H 2.72, N···H 2.76, O···H 2.90, N···H 2.92, O···O 3.04", "gas's_Bader_charge": -0.01, "gas's_share_of_its_free_spin": 0.97, "from_its_centre_to_the_untouched_film's_nearest_atom_Å": 2.84, "film's_largest_move_Å": "H 0.10", "film's_strain_energy_eV": 0.01, "film's_bonds_changed": "none", "gas's_atoms_from_its_centre_Å": "N -0.08 -0.02 -0.61; O 0.07 0.02 0.54", "film's_atoms_within_4_Å_of_that_centre": "H -2.18 1.54 -1.11; H 1.28 -2.33 -1.26; H 1.27 2.66 0.57; H -0.46 3.02 0.42; H -1.45 -1.43 -2.49; O -1.70 -2.03 1.92; O -3.15 -0.05 1.11; O 2.67 1.40 -1.52; H 0.04 2.92 -1.79; O 2.68 -1.58 1.46; H -0.14 1.65 -3.02; C 0.47 3.35 0.88; O 1.90 0.49 2.97; O 0.62 -3.15 1.66; O 3.44 0.90 0.94; C 1.94 -3.10 -0.85; Si 2.07 -2.98 0.97; C 0.39 2.57 -2.77; Si 3.14 -0.17 2.13; C -3.12 2.02 -0.83; H 0.37 3.25 1.96; Si -3.19 -1.42 1.96"}}}, "notes_on_the_results": {"doubts": ["At cell 4's lowest site, the relaxation stopped at its limit, with forces of up to 0.05 eV/Å."]}, "run_times": ["r²SCAN+rVV10 relaxation and vibrations of the free gas, in VASP (2 atoms): 623 s on 16 vCPUs (Intel Xeon).", "single points in r²SCAN+rVV10, then rev-vdW-DF2, then r²SCAN, then PBE0-D3(BJ), in VASP, 16 runs (2 to 146 atoms): 379 to 4,141 s each on 16 vCPUs (AMD EPYC, Intel Xeon).", "r²SCAN+rVV10 relaxation of the film alone, in VASP, 11 runs (144 atoms): 234 to 955 s each on 16 vCPUs (AMD EPYC, Intel Xeon).", "the search for sites and paths with the learned potential PET-MAD-S 1.6, 5 runs (146 atoms): 6,491 to 9,958 s each on 16 vCPUs (AMD EPYC).", "r²SCAN+rVV10 relaxation of the gas at a site, in VASP, 40 runs (146 atoms): 383 to 4,957 s each on 16 vCPUs (AMD EPYC, Intel Xeon).", "r²SCAN+rVV10 search for the saddle at a top, in VASP, 76 runs (146 atoms): 999 to 14,332 s each on 16 vCPUs (AMD EPYC, Intel Xeon).", "r²SCAN+rVV10 relaxations from both sides of the highest top, in VASP, 5 runs (146 atoms): 1,402 to 8,893 s each on 16 vCPUs (AMD EPYC, Intel Xeon).", "single points in r²SCAN+rVV10, in VASP, 10 runs (144 atoms): 265 to 518 s each on 16 vCPUs (AMD EPYC, Intel Xeon).", "r²SCAN+rVV10 vibrations of the gas in the held film, in VASP, 10 runs (146 atoms): 1,569 to 5,592 s each on 16 vCPUs (AMD EPYC, Intel Xeon)."]}